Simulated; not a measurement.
{"formula": "CsPb2Br5", "space_group": "I4/mcm", "property": "the elastic constants, and the bulk, shear and Young's moduli, in a hybrid", "method": {"name": "small strains in a hybrid, starting from the crystal as relaxed in PBE0", "program": "dft", "run_in": "PBE0", "as_run": ["The DFT code strained the relaxed crystal in PBE0. Its stresses are corrected for a coarse k-mesh by runs of r²SCAN."], "by_quantity": ["bulk modulus: PBE0, Hill's mean"], "in_general": "The crystal is strained slightly along each independent direction, in the hybrid that relaxed it and its own magnetic order. Each cell's atoms are relaxed on a coarse k-mesh, and r²SCAN's change of stress on a fine one corrects for that, except in a magnetic or correlated insulator, or where a strain nearly closes r²SCAN's gap. The moduli are Hill's means at 0 K. The DFT code relaxes the crystal and each strained cell's atoms, and gives the stresses. Our own scripts combine them and fit the constants."}, "notes": ["The DFT code strained the relaxed crystal in PBE0. Its stresses are corrected for a coarse k-mesh by runs of r²SCAN."], "values": {"bulk_modulus_in_GPa": 12, "shear_modulus_in_GPa": 7, "Young's_modulus_in_GPa": 18}, "structure": {"cell": {"a": 8.545, "c": 15.955}, "sites": [["Cs", "4a", 0, 0, 0.25], ["Pb", "8h", 0.1706, 0.6706, 0], ["Br", "4c", 0, 0, 0], ["Br", "16l", 0.1547, 0.6547, 0.3763]], "relaxed_in": "PBE0", "starting_structure": "a calculated one from the Materials Project"}, "notes_on_the_results": {"notes": ["Elastic constants in GPa (atoms relaxed under strains of about 1%, x along a and y in the plane of a and b): C₁₁ = 26.6, C₁₂ = 15.7, C₁₃ = 5.6, C₃₃ = 12.8, C₄₄ = 6.4, C₆₆ = 13.8.", "A polycrystal, by Hill's mean: bulk modulus 11.9 GPa, shear modulus 7.3 GPa, Young's modulus 18.3 GPa, Poisson's ratio 0.24.", "Held at PBE0's lattice and not its own, and with its atoms relaxed, r²SCAN gives a bulk modulus of 12.2 GPa and a shear modulus of 7.8 GPa."]}, "run_times": {"this_calculation": ["r²SCAN relaxation in a fixed cell for the elastic constants, 5 runs (16 atoms, 32 k-points): from 11 s to 34 s (both of those: 4 steps) on 16 vCPUs, summing to 92 s.", "PBE0 relaxation in a fixed cell for the elastic constants, 4 runs (16 atoms, 9 k-points): from 14 s (2 steps) to 75 s (3 steps) on 16 vCPUs, summing to 2.3 min.", "r²SCAN single point for the elastic constants, 8 runs (16 atoms): from 6 s (9 k-points) to 15 s (32 k-points) on 4 vCPUs (AMD EPYC), summing to 80 s.", "Together these used 66 vCPU-minutes."]}}